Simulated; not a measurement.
{"fragment": "Ni(cyclo[C(CHCH3)CHCHCHCH])", "formula": "NiC7H8", "face": "NiAl(110)", "about": "Part of a network of reactions for the thermal atomic layer deposition of NiAl on itself. The slab was cut from the crystal at rev-vdW-DF2's lattice (a = 2.881 Å), and is 6.2 Å thick, with its lowest 50% of atoms held and Al and Ni outermost. In rev-vdW-DF2 it had the lowest surface energy of 8 endings of 5 low-index faces that aren't polar, each in its smallest cell, at chemical potentials midway between those of the film's equilibria with its two neighbouring solids. In rev-vdW-DF2's tests of this slab with Cl, CO and an adatom, a finer k-mesh than the energies' moved an energy of adsorption by up to 0.02 eV (1.2%), a wider cell (where the site was the same) by 0.01 eV (1.1%), and more held layers by 0.04 eV (2.9%), where the percentages are of those energies' mean size.", "method": "Plane-wave PAW DFT. rev-vdW-DF2 made the structures and vibrations, from starts that learned potentials proposed, and r²SCAN+rVV10, optB88-vdW and RPBE are single points on those structures. optB88-vdW is close kin to rev-vdW-DF2, so their agreement shows little, and RPBE has no dispersion, so it binds large fragments too weakly. A star marks what is adsorbed. Each fragment is alone in its cell on a clean face, where a film that grows is crowded and rough. Energies are electronic, with no zero-point energy unless they say so. The slab is Al32Ni32, with its lowest 32 atoms held, in a cell of 0.94 nm² by 22.5 Å, with a dipole correction. Its k-mesh is 2×2 shifted for structures and 3×3 for energies, which are extrapolated from a Gaussian smearing of 0.2 eV. Each energy had a search for lower electronic states. rev-vdW-DF2's also tested for a magnet, and the other methods have spin only where it found one. Free molecules and solids were relaxed in rev-vdW-DF2 too, in cells and meshes of their own, and each method has one cutoff for them and the slab. Atoms count as bonded within 1.22 times the sum of their covalent radii plus 0.1 Å, and hollows of different stacking aren't told apart. Wavenumbers are with the slab held still, so by the reduced mass the stretch of a bond to one of its atoms is too low, by up to about half where that atom is much the lighter.", "search": "The learned potential PET-MAD relaxed 112 starts, which were made by docking it at random sites. It then tried 96 changes to the lowest. Another learned potential relaxed 144 more starts. DFT relaxed 5 of the proposed structures.", "known_errors": ["Against 9 binding energies of H, O and small molecules on Ru, Rh and Ir, derived from measurements, the mean absolute error was 0.33 eV (29% of the mean size) in rev-vdW-DF2, 0.49 (43%) in r²SCAN+rVV10, 0.33 (29%) in optB88-vdW and 0.29 (25%) in RPBE. In rev-vdW-DF2, all of them were too strong. RPBE's error is mostly that of NH₃ and two alkanes, which it binds too weakly or not at all. In rev-vdW-DF2, 7 differences between them of over 0.2 eV (0.61 on average) were 25% off, and 100% had the right sign. So rev-vdW-DF2 missed our pass mark (0.2 eV and 25%, with differences under 50% off and 85% right in sign). Trends between faces are barely tested. No measured case had a halogen, a precursor or a large ligand, or was on Mo or a compound.", "In all 26 whole reactions that were checked against tabulated enthalpies (of metal halides, carbonyls and RuO₄), all four methods put the way from the gaseous precursor to the film too far uphill, by a mean 1.6 to 1.9 eV a molecule (47% to 57% of the mean size). Their spread doesn't show this error, and how it's shared among the steps is unknown.", "A random 75 early fragments were searched again, about three times as hard and from another seed. In rev-vdW-DF2 that found a state over 0.1 eV lower (3% of a mean formation energy) in 6 of them, by at most 0.8 eV. The larger ones among them had had about 50 to 65 starts on PET-MAD, where later ones have 112."], "first_starts_that_became_something_else_on_PET-MAD": {"Ni([CH3][CH]1[C]2[CH][CH][CH]1[CH]2)*": 1, "Ni(cyclo[C(CHCH3)CCHCHCH])* + H*": 1, "Ni(cyclo[CCH(CH3)CHCHCHCH])*": 1}, "formation_energy_eV": {"reaction": "Ni(solid) + 7 CH4(g) → Ni(cyclo[C(CHCH3)CHCHCHCH])* + 10 H2(g)", "rev-vdW-DF2": 6.86, "r²SCAN+rVV10": 7.84, "optB88-vdW": 6.76, "RPBE": 8.8, "range": "2.04 eV, 27% of their mean size (1.08 eV without RPBE)", "signs": "agree"}, "in_rev-vdW-DF2": {"bonded": "Ni to 2 Al and 2 Ni; C to 1 Al", "bonds_to_the_slab_Å": {"Ni1–Ni(s)": [2.35, 2.42], "Ni1–Al(s)": [2.42, 2.47], "C6–Al(s)": [2.11]}, "own_bonds_Å": {"C2–C6": 1.53, "Ni1–C8": 2.21, "C6–C8": 1.48, "Ni1–C9": 2.14, "C8–C9": 1.45, "Ni1–C11": 2.08, "C9–C11": 1.43, "Ni1–C13": 2.08, "C11–C13": 1.43, "Ni1–C15": 2.11, "C8–C15": 1.44, "C13–C15": 1.43}, "bader_charge_e": -1.18, "bader_charges_e": {"Ni1": -0.4, "C2": 0.03, "C6": -0.47, "C8": -0.06, "C9": -0.14, "C11": -0.1, "C13": -0.1, "C15": -0.11}, "work_function_eV": {"clean": 4.89, "with_it": 4.36}, "d_band_centre_of_the_bonded_atoms_when_clean_eV": -1.53, "largest_move_of_a_slab_atom_Å": 0.42, "poses_and_their_eV_above_it_on_the_structures_mesh": [["Ni to 2 Al and 2 Ni; C to 1 Al", 0.0], ["Ni to 2 Al and 2 Ni", 0.18], ["Ni to 2 Al and 2 Ni; C to 1 Ni", 0.24], ["Ni to 2 Al and 2 Ni; C to 1 Ni", 0.44]], "structure_Å": "Ni1 0.00 0.00 1.50; C2 -1.13 4.00 3.17; H3 -1.12 3.91 4.27; H4 -1.03 5.07 2.91; H5 -2.13 3.69 2.81; C6 -0.02 3.18 2.52; H7 0.97 3.59 2.79; C8 -0.05 1.74 2.85; C9 -1.23 0.91 3.00; H10 -2.26 1.25 2.92; C11 -0.82 -0.41 3.37; H12 -1.48 -1.25 3.58; C13 0.61 -0.43 3.44; H14 1.23 -1.27 3.73; C15 1.08 0.88 3.09; H16 2.12 1.21 3.07; Al(s) 1.59 -1.27 0.10; Al(s) -1.64 0.98 0.01; Ni(s) -0.96 -1.52 -0.13; Ni(s) 1.00 1.21 -0.26; Al(s) 0.00 3.39 0.42"}, "run_times": ["a search for a fragment's poses with the learned potential PET-MAD (80 atoms): 889 s on 16 vCPUs (AMD EPYC).", "relaxations with a learned potential, and not DFT (80 atoms): 31 s on one shared H100.", "rev-vdW-DF2 relaxation of a slab, 6 runs (64 to 80 atoms): 23 to 245 s each on 16 vCPUs (AMD EPYC, Intel Xeon).", "rev-vdW-DF2 single point on a slab, with a search for lower electronic states, 3 runs (64 to 80 atoms): 11 to 222 s each on 16 vCPUs (AMD EPYC).", "r²SCAN+rVV10 single point on a slab, with a search for lower electronic states, 2 runs (64 to 80 atoms): 71 to 155 s each on 16 vCPUs (AMD EPYC).", "optB88-vdW single point on a slab, with a search for lower electronic states, 2 runs (64 to 80 atoms): 18 to 40 s each on 16 vCPUs (AMD EPYC).", "RPBE single point on a slab, with a search for lower electronic states, 2 runs (64 to 80 atoms): 17 to 40 s each on 16 vCPUs (AMD EPYC).", "rev-vdW-DF2 force constants of an adsorbate by finite differences in the DFT code, 3 runs (80 atoms): 393 to 525 s each on 16 vCPUs (AMD EPYC)."]}